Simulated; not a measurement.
{"formula": "TbNiGe2", "space_group": "Cmcm", "property": "relaxed structure and formation energy", "method": {"name": "r²SCAN", "program": "our DFT code", "known_error": "On compounds of trivalent lanthanides with 4f in the core in our tests, it missed measured volumes by 1.5% and five formation enthalpies by 0.1 eV per atom on average. Its competing phases and elements may have used one too. Put on one zero, their energies agreed within 0.13 meV per atom in nine of ten, but about one magnetic run in fifty ended in another state."}, "notes": ["A learned potential took the relaxation's first steps, and DFT finished it. No distortion of lower symmetry was looked for, except any that an order of spins or orbitals brings, so the crystal may be unstable against one.", "The hull is built from a list of measured and predicted phases of these elements, in the same method. Most of those were relaxed by a learned potential and then loosely by DFT, which in a few left the potential's cell as it was.", "The states at the Fermi level are averaged over about 0.1 eV.", "A label such as Ge1 counts that element's sites, in the structure's order.", "Tb is calculated as trivalent, with its 4f electrons held in the core, so their moment and levels are left out. Its PAW file is pslibrary's, regenerated with an added f projector that was set by agreement with VASP."], "caution": "Some of these results are doubtful; see the notes after them.", "values": {"formation_energy_eV_per_atom": -0.761, "energy_above_hull_meV_per_atom": 0, "band_gap_eV": 0.0, "states_at_fermi_level_per_eV_per_atom": 0.39, "unenhanced_sommerfeld_coefficient_mJ_per_K2_per_mol_of_atoms": 0.92, "density_g_per_cm3": 8.56, "volume_Å3_per_atom": 17.59, "magnetic_order_without_4f_moments": "none", "dimensions_of_bonding": 3, "is_polar": false, "nearest_neighbours_Å": {"Ni–Ge": 2.28, "Tb–Ge": 3.11}, "neighbours": {"Tb": "10 Ge (6 at 3.11, 2 at 3.14 and 2 at 3.23 Å) and 4 Ni at 3.14 Å", "Ni": "5 Ge (1 at 2.28 and 4 at 2.37 Å) and 4 Tb at 3.14 Å", "Ge1": "1 Ni at 2.28 Å, 2 Ge at 2.49 Å and 6 Tb (4 at 3.11 and 2 at 3.23 Å)", "Ge2": "4 Ni at 2.37 Å, 4 Ge at 2.91 Å and 4 Tb (2 at 3.11 and 2 at 3.14 Å)"}, "shortest_distances_of_other_pairs_Å": {"Ni–Ni": 3.74}, "lowest_mixture_of_other_formulas": [{"formula": "Tb4Ni3Ge8", "space_group": "Pmm2", "share_of_atoms": 0.75, "formation_energy_eV_per_atom": -0.749, "structure_is_from": "the Materials Project"}, {"formula": "TbNi2Ge2", "space_group": "I4/mmm", "share_of_atoms": 0.25, "formation_energy_eV_per_atom": -0.725, "structure_is_from": "the Materials Project"}], "energy_above_that_mixture_meV_per_atom": -19}, "measured": ["Measured at an unlisted temperature: a = 4.118 Å, b = 16.399 Å and c = 4.041 Å (Journal of Magnetism and Magnetic Materials 109, 305, 1992; COD 1539635). The relaxed volume is 3.1% larger. In the measured cell, the relaxed fractional coordinates put every atom within 0.13 Å of its measured place.", "Measured: volume 17.06 Å³/atom (diffraction)."], "structure": {"cell": {"a": 4.098, "b": 16.622, "c": 4.131}, "sites": [["Tb", "4c", 0, 0.1084, 0.25], ["Ni", "4c", 0, 0.3207, 0.25], ["Ge", "4c", 0, 0.4582, 0.25], ["Ge", "4c", 0, 0.7491, 0.25]], "relaxed_in": "r²SCAN", "before_relaxation": {"source": "a measured one from the Crystallography Open Database", "space_group": "Cmcm", "cell": {"a": 4.118, "b": 16.399, "c": 4.041}, "sites": [["Tb", "4c", 0, 0.105, 0.25], ["Ni", "4c", 0, 0.3167, 0.25], ["Ge", "4c", 0, 0.4508, 0.25], ["Ge", "4c", 0, 0.7482, 0.25]]}}, "notes_on_the_results": {"notes": ["The formation energy is relative to hcp Tb (with weak ferromagnetic 5d moments in r²SCAN; another order or stacking of that metal may lie slightly lower), ferromagnetic fcc Ni and diamond Ge.", "Learned potentials relaxed some other structures of this formula and put them higher, and DFT didn't calculate them, so one may still be lower. The nearest is in space group Immm, and is estimated to lie about 15 meV per atom higher.", "The relaxed crystal is itself among the listed phases, one from the Materials Project, and the Materials Project or the COD lists a sample in its space group.", "Formation energies here have false steps from one lanthanide to the next. The energy above the hull mostly cancels these steps. These calculations overstate the lanthanides' contraction. In our r²SCAN tests against measured cells, insulators' volumes were typically 2% too large with Pr or Nd and 1 to 2% too small with Dy to Tm, against 0.5% too large with Y, La or Lu.", "No lower state came from starting with parallel or opposed spins."]}, "run_times": {"relaxation_and_ground_state": ["Our DFT code, r²SCAN single point, 10 runs: from 6 s (8 atoms, 280 k-points, light settings) to 62 s (16 atoms, 144 k-points, spin-polarised, light settings) on 4 vCPUs, summing to 3.8 min.", "Our DFT code, r²SCAN single point, 2 runs (16 atoms, spin-polarised, light settings): 8 s (140 k-points) and 22 s (144 k-points) on 16 vCPUs (AMD EPYC).", "Our DFT code, r²SCAN relaxation, 2 runs (8 atoms): 20 s (270 k-points, 5 steps) and 29 s (576 k-points, 4 steps) on 4 vCPUs (Intel Xeon).", "Our DFT code, r²SCAN single point with band energies (8 atoms, 320 k-points, bands at 281 k-points): 35 s on 4 vCPUs (Intel Xeon Platinum 8259CL).", "Together these used 29 vCPU-minutes."]}}